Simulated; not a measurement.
{"material": "amorphous SiO₂/largely crystalline HfO₂ with an oxide layer of 50% Ba and 50% Bi", "family": "dipole layers between amorphous silica and largely crystalline hafnia", "design": {"dopant": "Ba", "codopant": "Bi", "share": 50}, "added_cations_1e14_per_cm2": {"Ba": 3.63, "Bi": 3.63}, "method": "Learned potentials made this structure. NEP89 quenched the two films, and PET-MAD relaxed them, and then, with every mass set to 25 u, melted the middle of the stack at 5000 K, held it at 3200 K for 4.5 ps, cooled it to 1400 K in 9 ps and then to 100 K, and relaxed it. r²SCAN at 500 eV (PAW, Γ point, dipole correction) then relaxed it for up to 12 steps, towards 0.12 eV/Å. Atoms tagged 0 stayed where the potentials put them, and those tagged 2 moved as one body. The undoped stacks' and crystalline oxides' values were calculated beforehand in the DFT code, with the same PAW files. A threshold shift is the vacuum step of a blank, which is the same stack with a layer of HfO₂, less this stack's.", "check_against_measurements": "This method missed its check: for six elements, differences between mean shifts were 0.32 V off, where 0.25 was allowed and predicting no change gives 0.44. That supports a large change's direction, and not its size. The other quantities are unchecked. No measured shift was compared for Ba. No measured shift was compared for Bi.", "limits": "There is no silicon channel, gate metal or fixed charge, and the layer was put at the interface by hand. The potentials have no explicit long-range electrostatics. PET-MAD's energies favour large dipoles more than r²SCAN's do, so it probably exaggerates differences between layers. The slab's free faces can set its gap. The melt's height is fixed by an assumed volume for each oxide, which the added thickness mostly repeats.", "note": "This is one small glass. Its step scatters from glass to glass by 0.6 to 1.2 V, depending on the layer, so only the mean of many is a prediction. A state's shares are as the DFT code divides it among the atoms, and another division would give other shares.", "zero_of_the_shifts": "The blank only adds HfO₂ to HfO₂, which should shift nothing, yet its vacuum step lies 0.26 ± 0.05 V from that of the stack with no layer, for an unknown cause. So the zero of these shifts is unsure by about that much, and those from the blank were mostly more negative than the measured ones.", "threshold_shift_of_all_cells_V": {"mean": -1.156, "standard_error": 0.077, "cells": 127, "mean_from_the_stack_with_no_layer": -0.893}, "r2SCAN": {"vacuum_step_hafnia_less_silica_eV": -0.396, "slab_gap_eV": 3.461, "highest_filled_state_shares": {"Si": 0.0, "O": 0.82, "Hf": 0.04, "Bi": 0.14, "Ba": 0.0}, "lowest_empty_state_shares": {"Si": 0.03, "O": 0.48, "Hf": 0.04, "Bi": 0.44, "Ba": 0.02}, "threshold_shift_V": -1.209, "largest_force_left_eV_per_angstrom": 0.379, "dopants": {"Ba": {"effective_coordination_number": 5.44, "oxygen_bond_angstrom": 2.694, "share_of_its_oxygens_on_Si": 0.67, "share_of_its_oxygens_on_Hf": 0.48}, "Bi": {"effective_coordination_number": 3.59, "oxygen_bond_angstrom": 2.206, "share_of_its_oxygens_on_Si": 0.36, "share_of_its_oxygens_on_Hf": 0.57}}, "Si_O_Si_bridges": 42, "oxygens_on_one_Si": 12, "O_O_bonds": 0}, "structure_from_the_learned_potentials": {"cell_angstrom": [10.5, 10.5, 30.0], "elements": "Si Si O O Si O O Si O Si Si Si O O O O Si Si O O O O Si O O O O O Si O Si O O O O O Si O Si O Si O O O O O O O O O Si O Si Si Si Si O Si O O O O O Si Si O O O O O O Si O Hf O Hf O O O O O O O O O Hf O Hf Hf O O O O O O Hf Hf O Hf Hf O O O O O O Hf Hf O Hf Hf Hf O O Hf O Hf O O Hf O Hf O O Hf Hf O Hf O O O O O O Hf O O O O Hf O Hf O O O O O O O Bi Ba O Ba Bi Ba O O Bi Bi Ba O O", "tags": "011000010001101000101101010110100101011010111000000101110001111011010101222121111121211212211212111121122221112122212222222212112221112211221111111111111111111111", "positions_angstrom": [[4.136, 7.156, 6.462], [7.332, 0.365, 11.326], [8.229, 4.227, 11.439], [8.192, 3.64, 8.78], [0.783, 10.255, 6.114], [3.46, 0.611, 9.146], [5.888, 6.121, 8.681], [1.527, 6.032, 11.353], [10.328, 5.417, 8.059], [1.398, 2.364, 6.608], [1.23, 7.497, 6.033], [8.923, 5.599, 12.04], [7.655, 9.441, 10.554], [1.045, 3.868, 6.184], [2.607, 2.726, 10.171], [9.166, 0.664, 8.979], [3.33, 0.616, 7.539], [4.938, 7.411, 9.078], [2.292, 6.547, 12.658], [4.761, 0.127, 7.0], [4.765, 2.221, 13.396], [0.058, 5.351, 11.832], [5.347, 4.935, 7.659], [3.254, 0.746, 11.808], [4.253, 4.158, 8.568], [8.575, 5.739, 13.602], [7.31, 9.97, 7.215], [1.042, 7.039, 10.196], [8.811, 8.259, 10.587], [4.71, 5.647, 6.343], [8.334, 3.091, 10.287], [0.608, 2.029, 7.989], [0.932, 1.259, 5.479], [1.078, 0.682, 10.279], [3.703, 7.352, 8.021], [2.438, 5.109, 10.399], [5.804, 9.42, 7.284], [4.551, 3.943, 11.386], [9.554, 9.811, 12.93], [8.168, 1.87, 6.834], [10.499, 1.483, 9.378], [9.794, 10.191, 6.71], [7.337, 1.825, 10.555], [5.864, 0.194, 11.986], [0.487, 4.36, 14.923], [0.265, 6.257, 5.59], [1.03, 7.616, 7.663], [5.348, 8.243, 6.215], [2.071, 10.156, 7.132], [5.714, 8.797, 8.787], [7.937, 3.423, 7.207], [9.914, 2.617, 10.399], [8.584, 0.428, 7.458], [2.643, 1.14, 10.391], [3.573, 4.031, 10.079], [9.913, 3.98, 16.09], [6.418, 3.913, 7.03], [10.377, 4.962, 6.497], [2.784, 7.264, 5.605], [4.512, 7.344, 10.594], [9.911, 8.889, 11.613], [9.169, 2.623, 15.491], [2.716, 3.894, 13.486], [0.256, 6.779, 8.828], [4.547, 0.688, 12.847], [8.251, 6.884, 11.296], [2.973, 2.084, 6.909], [9.392, 7.712, 9.169], [0.846, 8.879, 5.263], [8.726, 8.929, 14.002], [8.918, 4.305, 6.252], [4.289, 3.762, 13.024], [3.537, 0.24, 24.673], [10.156, 7.237, 23.209], [6.023, 1.988, 22.909], [8.523, 5.64, 20.573], [6.02, 5.487, 22.916], [7.436, 7.493, 20.295], [5.617, 6.709, 17.128], [0.584, 0.621, 16.551], [1.795, 7.842, 17.702], [2.277, 10.498, 20.436], [0.771, 8.986, 22.917], [9.596, 3.725, 20.885], [0.769, 5.488, 22.923], [0.665, 7.19, 19.248], [7.443, 10.475, 20.42], [2.244, 1.988, 24.301], [3.158, 1.908, 20.594], [8.785, 3.736, 24.678], [8.746, 1.993, 22.714], [9.354, 1.491, 18.695], [9.786, 5.637, 19.073], [3.499, 1.995, 22.717], [0.282, 3.603, 17.392], [10.156, 3.738, 23.206], [3.432, 6.738, 17.225], [1.783, 5.434, 19.051], [2.065, 5.678, 14.57], [8.447, 1.655, 20.56], [6.021, 8.987, 22.914], [9.91, 7.193, 21.112], [1.564, 2.109, 19.161], [3.497, 8.986, 22.721], [3.534, 3.737, 24.676], [8.743, 5.487, 22.721], [2.242, 5.486, 24.306], [3.645, 9.045, 20.597], [4.613, 0.262, 21.125], [8.713, 9.024, 20.626], [2.242, 8.986, 24.304], [0.547, 3.866, 19.383], [8.785, 0.24, 24.668], [8.784, 7.237, 24.679], [7.491, 8.986, 24.302], [9.765, 8.701, 18.939], [10.159, 0.238, 23.201], [6.344, 3.736, 24.727], [3.494, 5.487, 22.719], [7.493, 1.988, 24.298], [3.534, 7.237, 24.674], [4.909, 0.238, 23.203], [6.346, 0.239, 24.727], [1.094, 3.736, 24.733], [3.137, 5.475, 20.663], [7.491, 5.486, 24.304], [4.592, 3.828, 21.03], [5.536, 3.652, 19.136], [1.096, 0.238, 24.727], [1.094, 7.24, 24.737], [6.343, 7.238, 24.73], [0.595, 7.067, 14.864], [2.021, 3.768, 20.917], [4.157, 2.2, 18.925], [4.906, 3.737, 23.202], [8.745, 8.984, 22.719], [5.625, 3.592, 17.077], [4.745, 7.158, 21.065], [0.771, 1.989, 22.914], [4.906, 7.235, 23.203], [2.813, 5.047, 16.394], [5.787, 6.997, 19.233], [4.359, 8.397, 18.785], [2.172, 7.449, 20.59], [3.353, 7.211, 15.274], [4.312, 5.526, 18.98], [5.104, 4.886, 13.853], [4.202, 10.111, 13.949], [6.997, 2.672, 19.879], [9.051, 0.885, 16.604], [1.94, 9.366, 15.068], [10.002, 0.199, 21.041], [0.319, 2.562, 13.008], [0.711, 0.137, 18.901], [5.026, 7.589, 12.868], [8.53, 0.533, 12.422], [0.33, 0.061, 13.507], [6.381, 5.044, 15.849], [9.076, 7.116, 15.166], [2.84, 2.606, 16.707], [8.755, 5.072, 16.353], [6.899, 5.24, 19.446]]}, "structure_after_r2SCAN": {"cell_angstrom": [10.5, 10.5, 30.0], "elements": "Si Si O O Si O O Si O Si Si Si O O O O Si Si O O O O Si O O O O O Si O Si O O O O O Si O Si O Si O O O O O O O O O Si O Si Si Si Si O Si O O O O O Si Si O O O O O O Si O Hf O Hf O O O O O O O O O Hf O Hf Hf O O O O O O Hf Hf O Hf Hf O O O O O O Hf Hf O Hf Hf Hf O O Hf O Hf O O Hf O Hf O O Hf Hf O Hf O O O O O O Hf O O O O Hf O Hf O O O O O O O Bi Ba O Ba Bi Ba O O Bi Bi Ba O O", "tags": "011000010001101000101101010110100101011010111000000101110001111011010101222121111121211212211212111121122221112122212222222212112221112211221111111111111111111111", "positions_angstrom": [[4.136, 7.156, 6.462], [7.376, 0.27, 11.337], [8.255, 4.196, 11.459], [8.192, 3.64, 8.78], [0.783, 10.255, 6.114], [3.46, 0.611, 9.146], [5.888, 6.121, 8.681], [1.574, 6.022, 11.328], [10.328, 5.417, 8.059], [1.398, 2.364, 6.608], [1.23, 7.497, 6.033], [8.979, 5.546, 12.077], [7.733, 9.386, 10.516], [1.045, 3.868, 6.184], [2.68, 2.69, 10.292], [9.166, 0.664, 8.979], [3.33, 0.616, 7.539], [4.938, 7.411, 9.078], [2.286, 6.557, 12.65], [4.761, 0.127, 7.0], [5.015, 2.151, 13.186], [0.088, 5.336, 11.743], [5.347, 4.935, 7.659], [3.274, 0.624, 11.827], [4.253, 4.158, 8.568], [8.729, 5.71, 13.651], [7.31, 9.97, 7.215], [1.127, 7.018, 10.148], [8.824, 8.174, 10.655], [4.71, 5.647, 6.343], [8.354, 3.075, 10.294], [0.608, 2.029, 7.989], [0.932, 1.259, 5.479], [1.096, 0.673, 10.264], [3.703, 7.352, 8.021], [2.531, 5.074, 10.456], [5.804, 9.42, 7.284], [4.846, 3.898, 11.165], [9.648, 9.77, 13.017], [8.168, 1.87, 6.834], [10.509, 1.468, 9.364], [9.794, 10.191, 6.71], [7.431, 1.765, 10.631], [5.856, 0.035, 11.833], [0.928, 4.015, 14.734], [0.265, 6.257, 5.59], [1.03, 7.616, 7.663], [5.348, 8.243, 6.215], [2.071, 10.156, 7.132], [5.714, 8.797, 8.787], [7.937, 3.423, 7.207], [9.945, 2.63, 10.352], [8.584, 0.428, 7.458], [2.673, 1.092, 10.416], [3.643, 3.997, 10.075], [10.41, 3.402, 15.84], [6.418, 3.913, 7.03], [10.377, 4.962, 6.497], [2.784, 7.264, 5.605], [4.56, 7.328, 10.608], [9.888, 8.721, 11.756], [9.566, 2.211, 15.05], [3.063, 3.897, 13.14], [0.256, 6.779, 8.828], [4.655, 0.613, 12.781], [8.207, 6.813, 11.353], [2.973, 2.084, 6.909], [9.403, 7.654, 9.233], [0.846, 8.879, 5.263], [9.29, 8.976, 14.395], [8.918, 4.305, 6.252], [4.642, 3.703, 12.798], [4.12, -1.118, 24.286], [10.74, 5.88, 22.823], [6.606, 0.63, 22.523], [9.135, 4.296, 20.216], [6.604, 4.129, 22.53], [8.047, 6.158, 20.059], [6.336, 5.645, 16.728], [1.124, -0.233, 16.114], [2.528, 6.797, 17.697], [2.86, 9.168, 19.846], [1.355, 7.628, 22.53], [10.247, 2.403, 20.609], [1.352, 4.131, 22.536], [1.308, 5.81, 18.97], [8.174, 9.187, 19.712], [2.827, 0.631, 23.915], [3.824, 0.574, 20.121], [9.368, 2.379, 24.291], [9.329, 0.635, 22.327], [10.187, 0.642, 18.497], [10.396, 4.258, 18.755], [4.082, 0.637, 22.331], [0.775, 2.597, 16.932], [10.74, 2.38, 22.82], [4.2, 6.142, 16.817], [2.36, 4.041, 18.711], [2.426, 5.376, 14.473], [9.085, 0.378, 20.204], [6.605, 7.629, 22.527], [10.538, 5.856, 20.727], [2.302, 0.813, 18.58], [4.08, 7.628, 22.334], [4.118, 2.379, 24.289], [9.326, 4.129, 22.334], [2.826, 4.129, 23.919], [4.166, 7.699, 20.211], [5.166, -1.099, 20.728], [9.342, 7.71, 20.195], [2.826, 7.628, 23.918], [1.091, 2.434, 19.013], [9.368, -1.118, 24.281], [9.367, 5.88, 24.293], [8.075, 7.628, 23.915], [10.377, 7.29, 18.515], [10.743, -1.12, 22.814], [6.927, 2.378, 24.34], [4.077, 4.129, 22.333], [8.077, 0.631, 23.911], [4.117, 5.879, 24.288], [5.493, -1.12, 22.816], [6.93, -1.118, 24.34], [1.677, 2.378, 24.346], [3.729, 4.081, 20.264], [8.075, 4.128, 23.918], [5.193, 2.468, 20.627], [6.188, 2.409, 18.757], [1.68, -1.119, 24.341], [1.677, 5.882, 24.35], [6.927, 5.88, 24.343], [0.937, 6.68, 15.071], [2.618, 2.331, 20.505], [4.868, 0.925, 18.484], [5.489, 2.379, 22.815], [9.329, 7.626, 22.332], [6.224, 2.545, 16.687], [5.351, 5.847, 20.694], [1.355, 0.632, 22.527], [5.49, 5.878, 22.817], [3.439, 4.506, 15.99], [6.427, 5.69, 18.956], [5.12, 7.211, 18.453], [2.788, 6.026, 20.34], [3.816, 6.91, 15.037], [4.97, 4.25, 18.637], [5.56, 4.729, 13.611], [4.375, 10.202, 14.038], [7.655, 1.484, 19.608], [9.671, 0.366, 16.189], [2.126, 8.91, 14.147], [10.607, -1.148, 20.661], [0.709, 2.519, 12.713], [1.286, -1.093, 18.367], [5.51, 7.298, 12.801], [8.431, 0.303, 12.564], [0.473, 0.129, 13.207], [7.018, 4.029, 15.473], [9.457, 6.708, 15.465], [3.539, 1.835, 16.353], [9.323, 4.568, 16.219], [7.572, 3.984, 18.979]]}, "run_times": ["melt and quench of 2 cells with the learned potential PET-MAD, 64 runs (162 atoms): 2,281 to 5,493 s each on 4 vCPUs (AMD EPYC, Intel Xeon).", "r²SCAN relaxation, 128 runs (162 atoms): 98 to 1,058 s each on 16 vCPUs (AMD EPYC, Intel Xeon).", "HSE06 single point, 4 runs (162 atoms): 398 to 1,083 s each on 16 vCPUs (AMD EPYC, Intel Xeon)."]}